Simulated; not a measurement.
{"material": "amorphous SiO₂/largely crystalline HfO₂ with an oxide layer of 50% Mo and 50% Zr", "family": "dipole layers between amorphous silica and largely crystalline hafnia", "design": {"dopant": "Zr", "codopant": "Mo", "share": 50}, "added_cations_1e14_per_cm2": {"Mo": 3.63, "Zr": 3.63}, "method": "Learned potentials made this structure. NEP89 quenched the two films, and PET-MAD relaxed them, and then, with every mass set to 25 u, melted the middle of the stack at 5000 K, held it at 3200 K for 4.5 ps, cooled it to 1400 K in 9 ps and then to 100 K, and relaxed it. r²SCAN at 500 eV (PAW, Γ point, dipole correction) then relaxed it for up to 12 steps, towards 0.12 eV/Å. Atoms tagged 0 stayed where the potentials put them, and those tagged 2 moved as one body. The undoped stacks' and crystalline oxides' values were calculated beforehand in the DFT code, with the same PAW files. A threshold shift is the vacuum step of a blank, which is the same stack with a layer of HfO₂, less this stack's.", "check_against_measurements": "This method missed its check: for six elements, differences between mean shifts were 0.32 V off, where 0.25 was allowed and predicting no change gives 0.44. That supports a large change's direction, and not its size. The other quantities are unchecked. No measured shift was compared for Mo. No measured shift was compared for Zr.", "limits": "There is no silicon channel, gate metal or fixed charge, and the layer was put at the interface by hand. The potentials have no explicit long-range electrostatics. PET-MAD's energies favour large dipoles more than r²SCAN's do, so it probably exaggerates differences between layers. The slab's free faces can set its gap. The melt's height is fixed by an assumed volume for each oxide, which the added thickness mostly repeats.", "note": "This is one small glass. Its step scatters from glass to glass by 0.6 to 1.2 V, depending on the layer, so only the mean of many is a prediction. A state's shares are as the DFT code divides it among the atoms, and another division would give other shares.", "zero_of_the_shifts": "The blank only adds HfO₂ to HfO₂, which should shift nothing, yet its vacuum step lies 0.26 ± 0.05 V from that of the stack with no layer, for an unknown cause. So the zero of these shifts is unsure by about that much, and those from the blank were mostly more negative than the measured ones. This layer's mean shift is negative from the blank and positive from the stack with no layer, so the calculation doesn't show which way it moves a threshold.", "threshold_shift_of_all_cells_V": {"mean": -0.153, "standard_error": 0.071, "cells": 123, "mean_from_the_stack_with_no_layer": 0.115}, "r2SCAN": {"vacuum_step_hafnia_less_silica_eV": -1.174, "slab_gap_eV": 2.353, "highest_filled_state_shares": {"Si": 0.08, "O": 0.92, "Hf": 0.0, "Zr": 0.0, "Mo": 0.0}, "lowest_empty_state_shares": {"Si": 0.01, "O": 0.39, "Hf": 0.01, "Zr": 0.01, "Mo": 0.58}, "threshold_shift_V": -0.848, "largest_force_left_eV_per_angstrom": 0.118, "dopants": {"Mo": {"effective_coordination_number": 4.24, "oxygen_bond_angstrom": 1.821, "share_of_its_oxygens_on_Si": 0.26, "share_of_its_oxygens_on_Hf": 0.47}, "Zr": {"effective_coordination_number": 5.17, "oxygen_bond_angstrom": 2.055, "share_of_its_oxygens_on_Si": 0.36, "share_of_its_oxygens_on_Hf": 0.55}}, "Si_O_Si_bridges": 39, "oxygens_on_one_Si": 17, "O_O_bonds": 0}, "structure_from_the_learned_potentials": {"cell_angstrom": [10.5, 10.5, 30.0], "elements": "Si O Si O Si O Si Si O O O Si O Si O O O Si O O O O Si O Si O O O O Si O O O O O O Si Si Si Si Si O O O O O Si O O O O O O O O O Si O O O Si Si O O O Si O Si O O Si Si O O Hf Hf O O Hf O Hf O O O O Hf Hf O Hf O Hf O O Hf O O O O O Hf O Hf O O O O Hf O O O O Hf O O Hf O O Hf Hf O O Hf O Hf Hf O Hf O O O Hf O O O Hf O O O O O O Hf Hf O O Zr O Mo O O O O O O O O Zr O O O O Zr O O O O Zr O Mo O Mo Mo", "tags": "0101000011111101111111011001100100101110100001111000001000010100110100101212211221211221122211122111212111112212111122111222121212212212221212221111111111111111111111111111", "positions_angstrom": [[3.743, 9.258, 7.284], [4.705, 3.922, 10.82], [0.996, 9.025, 6.442], [4.112, 1.278, 10.815], [5.669, 6.847, 7.45], [3.729, 0.395, 7.497], [1.188, 6.043, 6.123], [9.689, 3.949, 5.891], [9.227, 8.346, 13.039], [10.191, 6.304, 11.666], [6.4, 9.722, 13.01], [8.725, 1.3, 9.313], [1.252, 7.662, 10.186], [1.472, 4.046, 10.867], [6.398, 7.084, 8.875], [8.329, 5.857, 13.337], [4.503, 9.151, 11.303], [5.927, 4.766, 11.408], [0.214, 4.392, 9.87], [5.638, 9.609, 15.488], [6.549, 3.95, 12.622], [1.241, 3.23, 12.273], [3.985, 4.706, 6.244], [8.079, 9.246, 15.166], [3.374, 10.42, 11.311], [5.349, 4.508, 5.318], [6.988, 3.467, 7.152], [8.969, 1.358, 10.8], [1.568, 7.69, 12.837], [10.188, 5.199, 8.557], [9.614, 4.097, 7.519], [2.832, 10.441, 12.822], [8.946, 6.193, 8.841], [3.477, 3.138, 6.483], [2.117, 5.479, 11.33], [4.702, 2.614, 8.564], [4.123, 3.729, 15.537], [8.875, 6.944, 12.313], [4.01, 2.704, 10.044], [4.295, 1.884, 7.18], [6.872, 10.165, 14.502], [2.595, 9.152, 6.134], [4.532, 5.652, 7.494], [8.241, 4.316, 5.186], [0.747, 9.041, 8.053], [2.452, 3.147, 9.937], [1.213, 6.81, 11.551], [7.86, 7.326, 11.065], [1.583, 6.265, 17.712], [8.18, 1.117, 6.148], [0.695, 7.567, 5.776], [9.844, 1.242, 8.157], [0.072, 10.287, 5.954], [0.232, 5.026, 5.305], [2.095, 10.142, 10.315], [2.716, 5.594, 5.719], [6.854, 4.629, 6.0], [5.634, 1.477, 6.367], [7.288, 1.22, 8.558], [5.251, 4.665, 14.885], [9.772, 1.103, 6.506], [9.503, 8.683, 14.594], [5.046, 8.304, 6.947], [3.22, 8.6, 8.677], [7.051, 4.976, 10.25], [7.6, 6.407, 9.727], [6.85, 6.189, 6.51], [1.772, 8.894, 9.327], [0.929, 5.877, 7.734], [10.278, 2.436, 5.707], [1.419, 3.413, 13.887], [7.044, 1.832, 7.062], [4.022, 8.107, 13.626], [2.95, 3.11, 22.801], [7.888, 1.779, 16.784], [1.701, 6.601, 24.388], [5.805, 4.856, 24.811], [0.603, 4.72, 14.354], [5.385, 8.186, 19.381], [0.555, 4.852, 24.814], [1.702, 3.104, 24.388], [1.095, 9.809, 17.726], [8.2, 3.103, 22.802], [5.567, 3.132, 19.296], [1.594, 0.879, 20.311], [9.613, 8.352, 23.284], [6.952, 3.104, 24.388], [4.31, 8.166, 21.111], [1.978, 2.688, 20.79], [0.557, 8.352, 24.808], [4.364, 8.356, 23.283], [5.479, 10.105, 22.998], [4.025, 5.111, 20.974], [8.037, 4.981, 17.665], [1.573, 2.05, 17.277], [0.557, 1.354, 24.811], [8.199, 6.607, 22.801], [9.446, 1.166, 21.225], [8.933, 4.83, 21.216], [2.138, 9.078, 14.119], [2.998, 4.857, 24.76], [8.741, 6.789, 20.674], [0.227, 6.6, 22.998], [4.144, 1.627, 21.11], [3.924, 1.158, 18.545], [3.834, 6.815, 18.924], [7.898, 10.119, 20.658], [9.702, 8.513, 21.113], [0.23, 3.104, 22.997], [2.948, 10.103, 22.8], [9.702, 0.944, 16.608], [9.614, 4.852, 23.285], [0.994, 5.893, 20.511], [7.193, 8.008, 20.398], [0.486, 9.889, 19.702], [4.173, 9.17, 17.919], [8.249, 1.357, 24.759], [1.7, 10.102, 24.385], [2.43, 8.187, 17.689], [8.263, 3.123, 18.54], [2.484, 3.828, 19.268], [9.614, 1.354, 23.284], [5.806, 1.354, 24.813], [6.95, 6.605, 24.387], [8.662, 2.904, 20.572], [2.999, 8.354, 24.758], [2.787, 6.766, 20.758], [2.998, 1.356, 24.753], [5.878, 10.104, 19.9], [8.246, 4.855, 24.756], [4.364, 4.855, 23.284], [9.225, 6.094, 18.889], [8.249, 8.355, 24.76], [8.198, 10.106, 22.802], [0.646, 4.871, 18.866], [5.478, 3.104, 22.999], [2.949, 6.604, 22.801], [5.807, 8.357, 24.81], [9.069, 10.163, 19.124], [0.225, 10.103, 22.998], [4.721, 7.064, 16.28], [4.366, 1.354, 23.282], [6.952, 10.104, 24.389], [5.478, 6.606, 22.996], [5.388, 6.333, 11.831], [4.552, 0.455, 16.691], [10.116, 4.747, 17.027], [6.274, 7.648, 16.039], [0.257, 9.72, 14.679], [6.336, 0.984, 17.675], [7.06, 1.547, 20.559], [6.716, 8.286, 17.628], [2.913, 3.69, 14.444], [7.377, 6.146, 16.058], [1.771, 8.326, 19.688], [0.153, 3.211, 20.054], [0.682, 6.043, 15.83], [6.381, 7.436, 14.054], [2.056, 7.72, 15.704], [0.928, 2.017, 14.665], [9.808, 7.37, 15.47], [7.121, 4.676, 14.367], [7.765, 3.612, 16.01], [4.555, 2.179, 15.77], [7.239, 1.157, 14.932], [2.634, 10.465, 15.738], [4.462, 4.795, 18.847], [6.36, 5.602, 18.653], [5.382, 8.059, 12.588], [3.815, 4.366, 16.998], [5.24, 1.426, 19.712], [0.97, 0.926, 16.197]]}, "structure_after_r2SCAN": {"cell_angstrom": [10.5, 10.5, 30.0], "elements": "Si O Si O Si O Si Si O O O Si O Si O O O Si O O O O Si O Si O O O O Si O O O O O O Si Si Si Si Si O O O O O Si O O O O O O O O O Si O O O Si Si O O O Si O Si O O Si Si O O Hf Hf O O Hf O Hf O O O O Hf Hf O Hf O Hf O O Hf O O O O O Hf O Hf O O O O Hf O O O O Hf O O Hf O O Hf Hf O O Hf O Hf Hf O Hf O O O Hf O O O Hf O O O O O O Hf Hf O O Zr O Mo O O O O O O O O Zr O O O O Zr O O O O Zr O Mo O Mo Mo", "tags": "0101000011111101111111011001100100101110100001111000001000010100110100101212211221211221122211122111212111112212111122111222121212212212221212221111111111111111111111111111", "positions_angstrom": [[3.743, 9.258, 7.284], [4.67, 4.06, 10.723], [0.996, 9.025, 6.442], [4.063, 1.404, 10.861], [5.669, 6.847, 7.45], [3.729, 0.395, 7.497], [1.188, 6.043, 6.123], [9.689, 3.949, 5.891], [9.101, 8.474, 12.985], [10.103, 6.38, 11.664], [6.226, 9.871, 12.982], [8.722, 1.186, 9.318], [1.258, 7.747, 10.237], [1.429, 4.106, 10.864], [6.398, 7.084, 8.875], [8.171, 5.99, 13.294], [4.404, 9.269, 11.263], [5.857, 4.887, 11.394], [0.168, 4.419, 9.882], [5.455, 9.747, 15.451], [6.368, 4.049, 12.649], [1.102, 3.295, 12.235], [3.985, 4.706, 6.244], [7.921, 9.421, 15.101], [3.3, 10.538, 11.289], [5.349, 4.508, 5.318], [6.988, 3.467, 7.152], [8.971, 1.096, 10.804], [1.424, 7.739, 12.892], [10.188, 5.199, 8.557], [9.614, 4.097, 7.519], [2.694, 10.534, 12.776], [8.946, 6.193, 8.841], [3.477, 3.138, 6.483], [2.039, 5.542, 11.359], [4.702, 2.614, 8.564], [3.897, 3.907, 15.476], [8.786, 7.055, 12.284], [3.986, 2.793, 10.024], [4.295, 1.884, 7.18], [6.69, 10.322, 14.47], [2.595, 9.152, 6.134], [4.532, 5.652, 7.494], [8.241, 4.316, 5.186], [0.747, 9.041, 8.053], [2.428, 3.236, 9.926], [1.132, 6.872, 11.582], [7.845, 7.44, 10.993], [1.241, 6.517, 17.713], [8.18, 1.117, 6.148], [0.695, 7.567, 5.776], [9.844, 1.242, 8.157], [0.072, 10.287, 5.954], [0.232, 5.026, 5.305], [2.081, 10.251, 10.226], [2.716, 5.594, 5.719], [6.854, 4.629, 6.0], [5.634, 1.477, 6.367], [7.288, 1.22, 8.558], [5.055, 4.852, 14.888], [9.772, 1.103, 6.506], [9.335, 8.835, 14.538], [5.046, 8.304, 6.947], [3.22, 8.6, 8.677], [7.072, 5.04, 10.322], [7.61, 6.441, 9.725], [6.85, 6.189, 6.51], [1.775, 8.937, 9.324], [0.929, 5.877, 7.734], [10.278, 2.436, 5.707], [1.26, 3.5, 13.842], [7.044, 1.832, 7.062], [3.859, 8.218, 13.564], [2.502, 3.376, 22.75], [7.645, 1.946, 16.812], [1.254, 6.868, 24.337], [5.357, 5.123, 24.761], [0.439, 4.783, 14.365], [5.047, 8.423, 19.377], [0.107, 5.119, 24.763], [1.254, 3.37, 24.337], [0.766, 10.031, 17.63], [7.752, 3.37, 22.751], [5.159, 3.37, 19.266], [1.205, 1.163, 20.182], [9.166, 8.618, 23.233], [6.504, 3.371, 24.337], [3.911, 8.401, 21.064], [1.634, 2.949, 20.714], [0.109, 8.619, 24.757], [3.916, 8.622, 23.232], [5.031, 10.372, 22.947], [3.575, 5.336, 20.921], [7.682, 5.172, 17.616], [1.369, 2.222, 17.189], [0.109, 1.621, 24.76], [7.751, 6.874, 22.75], [9.064, 1.409, 21.166], [8.542, 5.083, 21.167], [1.975, 9.207, 14.095], [2.55, 5.124, 24.709], [8.483, 7.034, 20.625], [-0.22, 6.867, 22.947], [3.736, 1.871, 21.047], [3.614, 1.324, 18.471], [3.487, 7.051, 18.882], [7.558, 10.357, 20.579], [9.33, 8.85, 21.032], [-0.218, 3.371, 22.947], [2.5, 10.37, 22.749], [9.478, 1.195, 16.504], [9.166, 5.119, 23.234], [0.52, 6.256, 20.456], [6.89, 8.208, 20.313], [0.127, 10.15, 19.603], [3.895, 9.362, 17.877], [7.801, 1.624, 24.708], [1.253, 10.369, 24.334], [2.128, 8.418, 17.641], [7.94, 3.325, 18.516], [2.08, 4.114, 19.188], [9.167, 1.621, 23.233], [5.358, 1.621, 24.762], [6.502, 6.872, 24.336], [8.296, 3.151, 20.535], [2.551, 8.621, 24.707], [2.385, 7.018, 20.703], [2.55, 1.623, 24.702], [5.526, 10.322, 19.906], [7.798, 5.122, 24.705], [3.916, 5.122, 23.234], [8.825, 6.317, 18.826], [7.802, 8.621, 24.709], [7.75, 10.372, 22.752], [0.251, 5.14, 18.831], [5.03, 3.371, 22.948], [2.501, 6.871, 22.75], [5.359, 8.624, 24.76], [8.704, 10.475, 19.007], [-0.222, 10.37, 22.947], [4.506, 7.21, 16.233], [3.918, 1.621, 23.231], [6.504, 10.371, 24.338], [5.03, 6.873, 22.946], [5.323, 6.451, 11.792], [4.346, 0.625, 16.646], [9.82, 4.958, 16.991], [6.045, 7.829, 16.032], [0.094, 9.863, 14.63], [6.062, 1.172, 17.685], [6.695, 1.789, 20.485], [6.434, 8.477, 17.623], [2.778, 3.798, 14.301], [7.181, 6.349, 16.004], [1.428, 8.61, 19.624], [-0.204, 3.496, 20.057], [0.478, 6.183, 15.79], [6.233, 7.598, 14.036], [1.864, 7.859, 15.679], [0.783, 2.096, 14.585], [9.626, 7.521, 15.417], [6.929, 4.845, 14.35], [7.493, 3.765, 16.004], [4.34, 2.373, 15.778], [6.986, 1.312, 14.961], [2.451, 10.582, 15.719], [4.059, 5.029, 18.747], [5.97, 5.75, 18.512], [5.25, 8.183, 12.568], [3.439, 4.575, 16.888], [4.878, 1.658, 19.675], [0.755, 1.065, 16.152]]}, "run_times": ["melt and quench of 2 cells with the learned potential PET-MAD, 64 runs (172 atoms): 2,144 to 6,633 s each on 4 vCPUs (AMD EPYC, Intel Xeon).", "r²SCAN relaxation, 127 runs (172 atoms): 118 to 975 s each on 16 vCPUs (AMD EPYC, Intel Xeon).", "HSE06 single point, 4 runs (172 atoms): 532 to 841 s each on 16 vCPUs (AMD EPYC)."]}